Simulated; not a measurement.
{"formula": "Ba2AuP2", "space_group": "C2/m", "property": "Bader charges", "method": {"name": "r²SCAN+rVV10, with Bader's analysis of the density", "program": "our DFT code", "known_error": "In our tests on over 100 crystals, our DFT code's and VASP's mean charges of an element differed by 0.01 e in the median, and by about 0.3 e at most, in perchlorates, where our DFT code's match a calculation with all the electrons."}, "notes": ["Sites are numbered by element in the order of the structure's list, and are given only where an element's atoms differ by 0.05 e or more.", "A Bader charge is not an oxidation state: in a salt it's usually smaller, and in an alloy it also counts how the atoms share the space.", "Our own script averages the atoms' charges, and gives any maximum of the density on a bond between two like atoms of a non-metal or metalloid to those atoms.", "Electrons between the atoms, as in an electride, count as an atom's unless the density has a maximum there.", "The values leave out spin–orbit coupling.", "The remaining notes are on the crystal's structure and ground state.", "The ground state's two gaps alone don't show whether spin–orbit coupling has inverted the bands."], "caution": "The crystal's structure or ground state is in some doubt; see the notes after the results.", "values": {"mean_charges_e": {"Ba": 1.31, "Au": -0.55, "P": -1.03}, "charges_of_unlike_sites_e": {"P1": -0.65, "P2": -1.41}, "mean_basin_volumes_Å3": {"Ba": 26.9, "Au": 25.8, "P": 28.5}}, "structure": {"cell": {"a": 11.718, "b": 4.401, "c": 11.198, "beta": 108.88}, "sites": [["Ba", "4i", 0.0859, 0, 0.4053], ["Ba", "4i", 0.2973, 0, 0.8526], ["Au", "4i", 0.4298, 0, 0.1751], ["P", "4i", 0.0408, 0, 0.921], ["P", "4i", 0.3466, 0, 0.3554]], "relaxed_in": "r²SCAN+rVV10", "starting_structure": "a calculated one from the Alexandria database"}, "ground_state": {"method": "r²SCAN+rVV10", "program": "our DFT code", "energy_above_hull_meV_per_atom": 51, "magnetic_order": "none"}, "notes_on_the_results": {"notes": ["The remaining notes are on the crystal's structure and ground state.", "The ground state's bands, in r²SCAN+rVV10, touch or overlap only slightly, and that functional can close a real gap."]}, "run_times": {"this_property": ["Our DFT code, r²SCAN+rVV10 single point with Bader charges (10 atoms, 400 k-points): 19 s on 16 vCPUs (Intel Xeon)."]}}